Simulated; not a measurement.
{"formula": "RuSi", "space_group": "P2_13", "property": "point defect", "of": {"defect": "P on Si's site"}, "method": {"name": "HSE06 supercell at one k-point, with the atoms relaxed from where r²SCAN left them after a search in PBEsol, and corrected for its size, with r²SCAN's changes of energy in a larger supercell of 160 atoms", "program": "VASP 6.6.1, with our DFT code for the band gap and the permittivities, our DFT code for the step to the valence-band top and the gap's change on relaxing, and pydefect 0.10.1 for the correction", "known_error": "Twenty donors' levels were 0.13 eV from measured ones on average, but the eight deeper than 0.1 eV were 0.3 off and the worst 1.2; those tests had no larger supercell and no relaxation in the hybrid. Any check of this hybrid's levels against measurement, here or in the notes, used r²SCAN's step from the supercell's highest filled level to the valence-band top. None was repeated with the hybrid's own step, which is used here. That step is calculated in our DFT code, and is taken to be the same in VASP."}, "notes": ["Only the nearest neighbours are listed, so longer bonds may be left out.", "The remaining notes are on the crystal's structure and ground state.", "In an intermetallic compound, boride, carbide or silicide of a transition metal, the gap in r²SCAN can be too wide as well as too narrow."], "caution": "Some of these results are doubtful; see the notes after them.", "structure": {"cell": {"a": 4.705}, "sites": [["Ru", "4a", 0.1207, 0.1207, 0.1207], ["Si", "4a", 0.4125, 0.4125, 0.4125]], "relaxed_in": "r²SCAN", "starting_structure": "a calculated one from the Materials Project"}, "values": {"host_band_gap_eV": 0.74, "stable_charges": [1, 0], "transition_levels": [{"charges": "+1/0", "above_valence_band_eV": null, "below_conduction_band_eV": null}]}, "ground_state": {"method": "r²SCAN", "program": "our DFT code", "energy_above_hull_meV_per_atom": 0, "magnetic_order": "none"}, "notes_on_the_results": {"notes": ["Charges from +1 to −1 were calculated, in a supercell of 72 atoms whose images lie 10.5 Å apart. There, at one mean-value k-point, away from Γ, VASP relaxed nine defect structures with PBEsol, and then, with r²SCAN, the best at each charge that the defect held. A relaxation stops, often at its first step in the second functional, once it is predicted to gain under 4 meV more in the first or 8 meV in the second, and that gain is counted. One that runs out of steps may have up to 50 meV left. The size correction (after Kumagai and Oba) uses a static permittivity of 46, from our DFT code's perturbation theory with r²SCAN. That functional gives this crystal a direct gap of only 0.40 eV, so the permittivity is a rough one, from a coarse k-mesh that avoids the points of high symmetry.", "VASP then relaxed the perfect cell and two of the defect's structures in HSE06, on the same lattice. The perfect cell's atoms moved by up to 0.02 Å, which gained 0.06 eV, and the defect's structures were given the same moves beforehand. The valence-band top is the perfect cell's highest level, moved by HSE06's own step from its k-point to the true top, and the gap of 0.7 eV is HSE06's by our DFT code. The step from the perfect cell's highest filled level to the valence-band top is 0.15 eV, by two HSE06 runs in our DFT code: the relaxed perfect supercell at its one k-point, and the crystal's own cell on a k-mesh, with its atoms given that part of the supercell's moves which keeps the crystal's symmetry. Having only one k-point shifts that level, usually downwards through the exact exchange, and counting the step from it cancels that error.", "A carrier that is widely spread in r²SCAN isn't shown to be localised in the hybrid. In so small a cell its exchange with itself and the size correction then make its level too deep, so that isn't settled.", "With r²SCAN, VASP also relaxed the states that are stable or nearly so in a larger supercell, of 160 atoms whose images lie 14.1 Å apart, and corrected them likewise. That changed their energies by +0.01 eV at +1. HSE06 wasn't run in that cell, and its energies at those charges are given the same changes.", "As the Fermi level rises through the gap, the defect's charge goes from +1 to 0. (+1/0) isn't settled, and came out 0.50 eV above the valence-band top and 0.25 eV below the conduction-band bottom. No negative state was found to be stable in the gap.", "Counting from the valence-band top, the study from r²SCAN's energies, in the same gap, has (+1/0) not settled.", "At a charge of +1, it has 7 Ru at 2.32 to 2.74 Å, where Si had 7 Ru at 2.37 to 2.71 Å. At a charge of 0, with one unpaired electron, it has 7 Ru at 2.31 to 2.75 Å, where Si had 7 Ru at 2.37 to 2.71 Å.", "The defect's own relaxation in HSE06 gained 0.00 eV at +1 and 0.01 eV at 0.", "The following capture's numbers are only for information, and aren't settled, since its level isn't. At a charge of 0 the defect can capture a hole from the valence-band top, which frees 0.50 eV. The atoms then move, by 0.7 amu^½ Å in mass-weighted distance, and give 0.06 eV to phonons, so the emission peaks at 0.44 eV. They relax too little within the cell for the phonons' energy to be told from noise, but by a classical estimate the band is 0.13 eV wide at half its height at 300 K. As it came, that energy is 35 meV, for a Huang–Rhys factor of 1.8, which is only for information. The two states' parabolas cross 0.78 eV up, which is the classical barrier to capture without light. Any error in HSE06's gap passes into these energies."]}, "run_times": {"this_property": ["Our DFT code, r²SCAN single point (8 atoms, 5×5×5 k-mesh): 2 s on 4 vCPUs (AMD EPYC).", "Our DFT code, HSE06 single point with band energies, 3 runs (8 atoms, 128 k-points): from 31 s (bands at 3 k-points) to 77 s (bands at 10 k-points) on 16 vCPUs (AMD EPYC), summing to 3.0 min.", "Our DFT code, r²SCAN single point with band energies (8 atoms, 250 k-points, bands at 4 k-points): 3 s on 4 vCPUs (AMD EPYC).", "Our DFT code, r²SCAN DFPT permittivity and Born charges with their ground state (8 atoms, 5×5×5 k-mesh): 69 s on 4 vCPUs (AMD EPYC).", "Our DFT code, r²SCAN DFPT Γ-point phonons with their ground state (8 atoms, 5×5×5 k-mesh): 4.8 min on 4 vCPUs (AMD EPYC).", "pydefect, finite-size charge corrections, 12 runs: 2 to 3 s each on 4 vCPUs (AMD EPYC), summing to 27 s.", "Our DFT code, HSE06 single point of the perfect supercell for the step to the valence-band top (72 atoms, 1 k-point): 27 s on 16 vCPUs (Intel Xeon).", "Our DFT code, HSE06 single point with band edges, on the relaxed atoms, for the step to the valence-band top (8 atoms, 216 k-points): 13 s on 16 vCPUs (Intel Xeon).", "Our DFT code, HSE06 single point with band edges for the step to the valence-band top (8 atoms, 216 k-points): 58 s on 16 vCPUs (Intel Xeon).", "Its runs, timed or not, include those on the perfect crystal, and the semilocal search for the defect's structures."]}}